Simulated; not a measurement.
{"material": "amorphous Zn₀.₇Y₀.₃O₀.₇N₀.₃ on 4H-SiC", "family": "amorphous insulators on GaN and silicon carbide", "design": {"channel": "4H-SiC", "host": "Zn", "guest": "Y", "share": 0.3, "nitrogen": 0.3}, "what": "one periodic stack of amorphous Zn₀.₇Y₀.₃O₀.₇N₀.₃ and 4H-SiC(0001), with two interfaces", "formula": "Y18Zn42C120H24N22O48Si120", "method": "Quenched from the melt with the learned potential PET-MAD, and partly relaxed in r²SCAN with the channel's inner planes held. The barriers use this stack's line-up, HSE06 edges for the channel, and dielectric-dependent PBE0 edges for the vibrating glass. The channel is two mirrored halves, whose backs are capped with hydrogen and face each other across a gap.", "check_against_measurements": {"summary": "Barriers for holes were compared with 18 photoemission values from three groups, mostly of simple oxides on GaN. A change of insulator within one group's values was 0.63 eV off, against 1.03 eV for predicting no change, but among the metal oxides alone it was hardly better than predicting no change. Barriers for electrons failed the same check (1.6 eV off, no better than no change), and oxynitrides, the interface's own dipole and the other properties are unchecked.", "properties": {"barrier for holes": {"bar": "missed, with an error in a change of 0.63 eV, where 0.5 was allowed and predicting no change gives 1.03", "least_change_taken_as_resolved": "0.65 eV"}}, "failed": {"barrier for electrons": "an error in a change of 1.63 eV, against a bar of 0.50 and 1.60 for predicting no change"}}, "caveats": ["The hybrid's gaps of these glasses can miss those of real films by about 2 eV either way. Silica's is 9.9 eV against a measured 8.9 (Afanas'ev and Stesmans, 2000), and MgO's barriers on GaN are 2.3 eV for holes and 0.1 for electrons, against a measured 1.2 and 2.8 (Supardan and colleagues, 2019)."], "caution": "Some of these results are doubtful; see the notes after them.", "quench_ps": 14.1, "barriers_ev": {"electrons": -0.945, "holes": 0.491}, "r2scan_gap_at_one_k_point_ev": 0.048, "largest_force_left_ev_angstrom": 0.137, "structure_from_learned_potential": {"lattice_angstrom": [[9.228, 5.328, 0.0], [-9.228, 5.328, 0.0], [0.0, 0.0, 48.159]], "sites_fractional": [["Si", 0.003, 0.5061, 0.5683], ["Si", 0.1681, 0.8355, 0.5689], ["Si", 0.004, 0.0056, 0.5686], ["Si", 0.1677, 0.3425, 0.5708], ["Si", 0.3379, 0.6702, 0.5678], ["Si", 0.3346, 0.1674, 0.5687], ["Si", 0.5021, 0.4999, 0.5701], ["Si", 0.6671, 0.8346, 0.5689], ["Si", 0.5038, 0.0029, 0.5717], ["Si", 0.6698, 0.3377, 0.5684], ["Si", 0.8368, 0.6728, 0.5694], ["Si", 0.8344, 0.1703, 0.5694], ["C", 0.1698, 0.6702, 0.5558], ["C", 0.3363, 0.0013, 0.5568], ["C", 0.1693, 0.1733, 0.5569], ["C", 0.3361, 0.5026, 0.5561], ["C", 0.5032, 0.8383, 0.5563], ["C", 0.5013, 0.3338, 0.5561], ["C", 0.6684, 0.6684, 0.5565], ["C", 0.8352, 0.0032, 0.5567], ["C", 0.6677, 0.1685, 0.5567], ["C", 0.8358, 0.5054, 0.5561], ["C", 0.0031, 0.8383, 0.5561], ["C", 0.0002, 0.3369, 0.5564], ["Si", 0.1671, 0.6672, 0.5165], ["Si", 0.3342, 0.0001, 0.5171], ["Si", 0.1672, 0.1682, 0.5171], ["Si", 0.3337, 0.5001, 0.517], ["Si", 0.5006, 0.8345, 0.5169], ["Si", 0.5, 0.3333, 0.5168], ["Si", 0.6666, 0.6667, 0.517], ["Si", 0.8335, 0.0005, 0.5169], ["Si", 0.6664, 0.1665, 0.5171], ["Si", 0.8336, 0.5009, 0.5167], ["Si", 0.0005, 0.8342, 0.5167], ["Si", 0.0, 0.3338, 0.5169], ["C", 0.1667, 0.5, 0.5038], ["C", 0.3333, 0.8333, 0.5038], ["C", 0.1667, 1.0, 0.5038], ["C", 0.3333, 0.3333, 0.5038], ["C", 0.5, 0.6667, 0.5038], ["C", 0.5, 0.1667, 0.5038], ["C", 0.6667, 0.5, 0.5038], ["C", 0.8333, 0.8333, 0.5038], ["C", 0.6667, 1.0, 0.5038], ["C", 0.8333, 0.3333, 0.5038], ["C", 0.0, 0.6667, 0.5038], ["C", 0.0, 0.1667, 0.5038], ["Si", 0.1667, 0.5, 0.4645], ["Si", 0.3333, 0.8333, 0.4645], ["Si", 0.1667, 1.0, 0.4645], ["Si", 0.3333, 0.3333, 0.4645], ["Si", 0.5, 0.6667, 0.4645], ["Si", 0.5, 0.1667, 0.4645], ["Si", 0.6667, 0.5, 0.4645], ["Si", 0.8333, 0.8333, 0.4645], ["Si", 0.6667, 1.0, 0.4645], ["Si", 0.8333, 0.3333, 0.4645], ["Si", 0.0, 0.6667, 0.4645], ["Si", 0.0, 0.1667, 0.4645], ["C", 0.1667, 0.6667, 0.4514], ["C", 0.3333, 0.0, 0.4514], ["C", 0.1667, 0.1667, 0.4514], ["C", 0.3333, 0.5, 0.4514], ["C", 0.5, 0.8333, 0.4514], ["C", 0.5, 0.3333, 0.4514], ["C", 0.6667, 0.6667, 0.4514], ["C", 0.8333, 0.0, 0.4514], ["C", 0.6667, 0.1667, 0.4514], ["C", 0.8333, 0.5, 0.4514], ["C", 0.0, 0.8333, 0.4514], ["C", 0.0, 0.3333, 0.4514], ["Si", 0.1667, 0.6667, 0.4122], ["Si", 0.3333, 0.0, 0.4122], ["Si", 0.1667, 0.1667, 0.4122], ["Si", 0.3333, 0.5, 0.4122], ["Si", 0.5, 0.8333, 0.4122], ["Si", 0.5, 0.3333, 0.4122], ["Si", 0.6667, 0.6667, 0.4122], ["Si", 0.8333, 0.0, 0.4122], ["Si", 0.6667, 0.1667, 0.4122], ["Si", 0.8333, 0.5, 0.4122], ["Si", 0.0, 0.8333, 0.4122], ["Si", 0.0, 0.3333, 0.4122], ["C", 1.0, 0.5, 0.3992], ["C", 0.1667, 0.8333, 0.3992], ["C", 0.0, 0.0, 0.3992], ["C", 0.1667, 0.3333, 0.3992], ["C", 0.3333, 0.6667, 0.3992], ["C", 0.3333, 0.1667, 0.3992], ["C", 0.5, 0.5, 0.3992], ["C", 0.6667, 0.8333, 0.3992], ["C", 0.5, 1.0, 0.3992], ["C", 0.6667, 0.3333, 0.3992], ["C", 0.8333, 0.6667, 0.3992], ["C", 0.8333, 0.1667, 0.3992], ["Si", 1.0, 0.5, 0.3599], ["Si", 0.1667, 0.8333, 0.3599], ["Si", 0.0, 0.0, 0.3599], ["Si", 0.1667, 0.3333, 0.3599], ["Si", 0.3333, 0.6667, 0.3599], ["Si", 0.3333, 0.1667, 0.3599], ["Si", 0.5, 0.5, 0.3599], ["Si", 0.6667, 0.8333, 0.3599], ["Si", 0.5, 1.0, 0.3599], ["Si", 0.6667, 0.3333, 0.3599], ["Si", 0.8333, 0.6667, 0.3599], ["Si", 0.8333, 0.1667, 0.3599], ["C", 0.1667, 0.6667, 0.3468], ["C", 0.3333, 0.0, 0.3468], ["C", 0.1667, 0.1667, 0.3468], ["C", 0.3333, 0.5, 0.3468], ["C", 0.5, 0.8333, 0.3468], ["C", 0.5, 0.3333, 0.3468], ["C", 0.6667, 0.6667, 0.3468], ["C", 0.8333, 0.0, 0.3468], ["C", 0.6667, 0.1667, 0.3468], ["C", 0.8333, 0.5, 0.3468], ["C", 0.0, 0.8333, 0.3468], ["C", 0.0, 0.3333, 0.3468], ["H", 0.1667, 0.6667, 0.3246], ["H", 0.3333, 0.0, 0.3246], ["H", 0.1667, 0.1667, 0.3246], ["H", 0.3333, 0.5, 0.3246], ["H", 0.5, 0.8333, 0.3246], ["H", 0.5, 0.3333, 0.3246], ["H", 0.6667, 0.6667, 0.3246], ["H", 0.8333, 0.0, 0.3246], ["H", 0.6667, 0.1667, 0.3246], ["H", 0.8333, 0.5, 0.3246], ["H", 0.0, 0.8333, 0.3246], ["H", 0.0, 0.3333, 0.3246], ["Si", 0.9986, 0.5023, 0.0009], ["Si", 0.1655, 0.8342, 0.0015], ["Si", 0.9962, 0.0021, 0.9975], ["Si", 0.1638, 0.3342, 0.9998], ["Si", 0.3306, 0.6663, 1.0], ["Si", 0.3341, 0.1672, 0.9986], ["Si", 0.4955, 0.5017, 0.9997], ["Si", 0.6654, 0.8347, 0.0008], ["Si", 0.496, 0.9992, 0.9982], ["Si", 0.666, 0.3357, 0.9994], ["Si", 0.8302, 0.6649, 0.9998], ["Si", 0.8312, 0.1685, 0.9997], ["C", 0.1658, 0.6672, 0.0138], ["C", 0.3333, 0.0014, 0.0132], ["C", 0.1653, 0.1661, 0.0122], ["C", 0.3307, 0.5009, 0.0136], ["C", 0.4967, 0.8349, 0.0131], ["C", 0.499, 0.3352, 0.0125], ["C", 0.6657, 0.666, 0.0137], ["C", 0.8325, 0.0025, 0.0128], ["C", 0.663, 0.1665, 0.0122], ["C", 0.8314, 0.5005, 0.0135], ["C", 0.9963, 0.8344, 0.0126], ["C", 0.9971, 0.3343, 0.0135], ["Si", 0.1668, 0.6666, 0.0525], ["Si", 0.3339, 0.0007, 0.052], ["Si", 0.1664, 0.1661, 0.0515], ["Si", 0.3329, 0.5001, 0.0522], ["Si", 0.4997, 0.8338, 0.052], ["Si", 0.4997, 0.3337, 0.0518], ["Si", 0.6667, 0.6667, 0.0523], ["Si", 0.8335, 0.0003, 0.0519], ["Si", 0.6656, 0.1664, 0.0517], ["Si", 0.8327, 0.5, 0.0523], ["Si", 0.999, 0.8339, 0.0518], ["Si", 0.9995, 0.3333, 0.0522], ["C", 0.1667, 0.5, 0.0652], ["C", 0.3333, 0.8333, 0.0652], ["C", 0.1667, 1.0, 0.0652], ["C", 0.3333, 0.3333, 0.0652], ["C", 0.5, 0.6667, 0.0652], ["C", 0.5, 0.1667, 0.0652], ["C", 0.6667, 0.5, 0.0652], ["C", 0.8333, 0.8333, 0.0652], ["C", 0.6667, 1.0, 0.0652], ["C", 0.8333, 0.3333, 0.0652], ["C", 0.0, 0.6667, 0.0652], ["C", 0.0, 0.1667, 0.0652], ["Si", 0.1667, 0.5, 0.1046], ["Si", 0.3333, 0.8333, 0.1046], ["Si", 0.1667, 1.0, 0.1046], ["Si", 0.3333, 0.3333, 0.1046], ["Si", 0.5, 0.6667, 0.1046], ["Si", 0.5, 0.1667, 0.1046], ["Si", 0.6667, 0.5, 0.1046], ["Si", 0.8333, 0.8333, 0.1046], ["Si", 0.6667, 1.0, 0.1046], ["Si", 0.8333, 0.3333, 0.1046], ["Si", 0.0, 0.6667, 0.1046], ["Si", 0.0, 0.1667, 0.1046], ["C", 0.1667, 0.6667, 0.1177], ["C", 0.3333, 0.0, 0.1177], ["C", 0.1667, 0.1667, 0.1177], ["C", 0.3333, 0.5, 0.1177], ["C", 0.5, 0.8333, 0.1177], ["C", 0.5, 0.3333, 0.1177], ["C", 0.6667, 0.6667, 0.1177], ["C", 0.8333, 0.0, 0.1177], ["C", 0.6667, 0.1667, 0.1177], ["C", 0.8333, 0.5, 0.1177], ["C", 0.0, 0.8333, 0.1177], ["C", 0.0, 0.3333, 0.1177], ["Si", 0.1667, 0.6667, 0.1569], ["Si", 0.3333, 0.0, 0.1569], ["Si", 0.1667, 0.1667, 0.1569], ["Si", 0.3333, 0.5, 0.1569], ["Si", 0.5, 0.8333, 0.1569], ["Si", 0.5, 0.3333, 0.1569], ["Si", 0.6667, 0.6667, 0.1569], ["Si", 0.8333, 0.0, 0.1569], ["Si", 0.6667, 0.1667, 0.1569], ["Si", 0.8333, 0.5, 0.1569], ["Si", 0.0, 0.8333, 0.1569], ["Si", 0.0, 0.3333, 0.1569], ["C", 1.0, 0.5, 0.1698], ["C", 0.1667, 0.8333, 0.1698], ["C", 0.0, 0.0, 0.1698], ["C", 0.1667, 0.3333, 0.1698], ["C", 0.3333, 0.6667, 0.1698], ["C", 0.3333, 0.1667, 0.1698], ["C", 0.5, 0.5, 0.1698], ["C", 0.6667, 0.8333, 0.1698], ["C", 0.5, 1.0, 0.1698], ["C", 0.6667, 0.3333, 0.1698], ["C", 0.8333, 0.6667, 0.1698], ["C", 0.8333, 0.1667, 0.1698], ["Si", 1.0, 0.5, 0.2091], ["Si", 0.1667, 0.8333, 0.2091], ["Si", 0.0, 0.0, 0.2091], ["Si", 0.1667, 0.3333, 0.2091], ["Si", 0.3333, 0.6667, 0.2091], ["Si", 0.3333, 0.1667, 0.2091], ["Si", 0.5, 0.5, 0.2091], ["Si", 0.6667, 0.8333, 0.2091], ["Si", 0.5, 1.0, 0.2091], ["Si", 0.6667, 0.3333, 0.2091], ["Si", 0.8333, 0.6667, 0.2091], ["Si", 0.8333, 0.1667, 0.2091], ["C", 0.1667, 0.6667, 0.2222], ["C", 0.3333, 0.0, 0.2222], ["C", 0.1667, 0.1667, 0.2222], ["C", 0.3333, 0.5, 0.2222], ["C", 0.5, 0.8333, 0.2222], ["C", 0.5, 0.3333, 0.2222], ["C", 0.6667, 0.6667, 0.2222], ["C", 0.8333, 0.0, 0.2222], ["C", 0.6667, 0.1667, 0.2222], ["C", 0.8333, 0.5, 0.2222], ["C", 0.0, 0.8333, 0.2222], ["C", 0.0, 0.3333, 0.2222], ["H", 0.1667, 0.6667, 0.2444], ["H", 0.3333, 0.0, 0.2444], ["H", 0.1667, 0.1667, 0.2444], ["H", 0.3333, 0.5, 0.2444], ["H", 0.5, 0.8333, 0.2444], ["H", 0.5, 0.3333, 0.2444], ["H", 0.6667, 0.6667, 0.2444], ["H", 0.8333, 0.0, 0.2444], ["H", 0.6667, 0.1667, 0.2444], ["H", 0.8333, 0.5, 0.2444], ["H", 0.0, 0.8333, 0.2444], ["H", 0.0, 0.3333, 0.2444], ["N", 0.3591, 0.9988, 0.9035], ["O", 0.6925, 0.4091, 0.8414], ["Zn", 0.1838, 0.8392, 0.8448], ["Zn", 0.147, 0.3408, 0.7244], ["Zn", 0.1704, 0.1709, 0.9479], ["Y", 0.7554, 0.0182, 0.6971], ["Zn", 0.2593, 0.4399, 0.7869], ["O", 0.1627, 0.8288, 0.9681], ["N", 0.0873, 0.4283, 0.8051], ["Zn", 0.6346, 0.4753, 0.6296], ["Zn", 0.1804, 0.5236, 0.6246], ["Y", 0.7199, 0.4562, 0.7995], ["N", 0.445, 0.1674, 0.7656], ["Y", 0.6119, 0.7218, 0.7836], ["N", 0.5004, 0.4918, 0.6054], ["Zn", 0.6554, 0.9827, 0.6316], ["O", 0.1248, 0.9697, 0.7917], ["Zn", 0.5081, 0.1679, 0.6257], ["Y", 0.9247, 0.8871, 0.8187], ["N", 0.8204, 0.9674, 0.6546], ["N", 0.3385, 0.1213, 0.7036], ["O", 0.6108, 0.7916, 0.9215], ["N", 0.4904, 0.5197, 0.9645], ["N", 0.5068, 0.0036, 0.6084], ["N", 0.1612, 0.3509, 0.6065], ["Zn", 0.7527, 0.9904, 0.858], ["O", 0.6735, 0.4255, 0.9126], ["O", 0.78, 0.6217, 0.656], ["O", 0.2459, 0.8169, 0.7478], ["O", 0.0496, 0.8989, 0.7319], ["Zn", 0.4703, 0.5813, 0.6979], ["O", 0.0657, 0.9142, 0.8547], ["Y", 0.0323, 0.0548, 0.7572], ["N", 0.9944, 0.4148, 0.9108], ["Y", 0.3105, 0.4836, 0.9347], ["Y", 0.9999, 0.169, 0.6334], ["N", 0.5475, 0.8688, 0.8576], ["O", 0.5576, 0.9848, 0.6711], ["Zn", 0.4733, 0.8527, 0.818], ["Zn", 0.4993, 0.6517, 0.6231], ["N", 0.5022, 0.5348, 0.8753], ["N", 0.5077, 0.6668, 0.6618], ["Zn", 0.5835, 0.7312, 0.9581], ["Zn", 0.4658, 0.9623, 0.8774], ["O", 0.8477, 0.6855, 0.6036], ["Y", 0.1026, 0.0162, 0.6904], ["N", 0.9845, 0.0011, 0.9614], ["O", 0.8334, 0.1728, 0.6043], ["O", 0.8303, 0.1698, 0.9659], ["Zn", 0.3778, 0.2863, 0.6764], ["Zn", 0.5043, 0.7194, 0.8866], ["Y", 0.8965, 0.5402, 0.9305], ["Zn", 0.1731, 0.0053, 0.6253], ["N", 0.0679, 0.4579, 0.737], ["O", 0.0069, 0.0094, 0.6035], ["O", 0.2273, 0.2916, 0.7608], ["Zn", 0.621, 0.1807, 0.752], ["N", 0.564, 0.9127, 0.7791], ["O", 0.9238, 0.6054, 0.7095], ["Zn", 0.9779, 0.2502, 0.8184], ["Zn", 0.5099, 0.1237, 0.6869], ["Zn", 0.9872, 0.4577, 0.7746], ["O", 0.614, 0.5063, 0.7112], ["O", 0.3344, 0.6698, 0.9659], ["Zn", 0.0014, 0.8417, 0.9497], ["O", 0.6927, 0.1306, 0.9128], ["O", 0.9963, 0.5052, 0.9672], ["Zn", 0.3185, 0.0202, 0.737], ["Zn", 0.3504, 0.3579, 0.8844], ["O", 0.1585, 0.6594, 0.855], ["Y", 0.148, 0.6589, 0.7128], ["O", 0.8426, 0.8609, 0.7724], ["Zn", 0.7279, 0.0818, 0.7932], ["Zn", 0.2239, 0.587, 0.827], ["Y", 0.537, 0.1736, 0.9315], ["O", 0.3104, 0.6545, 0.9079], ["O", 0.0064, 0.5162, 0.6027], ["O", 0.829, 0.6564, 0.9653], ["O", 0.6704, 0.3439, 0.9655], ["O", 0.4865, 0.9932, 0.964], ["O", 0.1641, 0.8321, 0.6034], ["Zn", 0.3346, 0.8368, 0.6228], ["Zn", 0.3463, 0.0526, 0.7957], ["O", 0.3429, 0.1672, 0.965], ["Zn", 0.8344, 0.8413, 0.6239], ["O", 0.7379, 0.8175, 0.7113], ["O", 0.9082, 0.4307, 0.6562], ["O", 0.3547, 0.9431, 0.8247], ["O", 0.3433, 0.6761, 0.6022], ["Y", 0.9938, 0.6642, 0.6376], ["N", 0.4, 0.6159, 0.8091], ["N", 0.1593, 0.3358, 0.965], ["Zn", 0.7132, 0.7532, 0.671], ["O", 0.1931, 0.1881, 0.6534], ["O", 0.8852, 0.0566, 0.8897], ["O", 0.0505, 0.7681, 0.9173], ["O", 0.3307, 0.1602, 0.6035], ["O", 0.6651, 0.8321, 0.6033], ["Y", 0.7837, 0.0021, 0.9318], ["O", 0.0832, 0.878, 0.6561], ["O", 0.7135, 0.6893, 0.8205], ["O", 0.771, 0.282, 0.7822], ["N", 0.6979, 0.2076, 0.714], ["O", 0.9255, 0.6126, 0.7775], ["O", 0.2195, 0.6864, 0.6522], ["O", 0.6774, 0.3421, 0.6028], ["Y", 0.8079, 0.6851, 0.7349], ["Zn", 0.8378, 0.3421, 0.6216], ["Zn", 0.1278, 0.5569, 0.887], ["Y", 0.1506, 0.998, 0.8951], ["Y", 0.4408, 0.3444, 0.7399], ["Zn", 0.997, 0.338, 0.948], ["O", 0.391, 0.721, 0.7145], ["Y", 0.2966, 0.8156, 0.9352], ["Zn", 0.8819, 0.2356, 0.8936], ["Zn", 0.6108, 0.4772, 0.9449], ["Zn", 0.3236, 0.3315, 0.6207], ["Zn", 0.8847, 0.3367, 0.7241], ["Zn", 0.6419, 0.4658, 0.8729], ["O", 0.3186, 0.3855, 0.7046], ["N", 0.5422, 0.2937, 0.6566], ["O", 0.6092, 0.5272, 0.7672], ["Y", 0.7396, 0.4368, 0.6844], ["Zn", 0.4406, 0.8332, 0.7483], ["N", 0.8522, 0.0578, 0.8219], ["Zn", 0.5151, 0.5976, 0.8381], ["Zn", 0.4207, 0.7779, 0.6727], ["O", 0.9932, 0.1304, 0.7149], ["N", 0.2382, 0.2336, 0.9104], ["Zn", 0.0847, 0.7998, 0.7694]]}, "structure_after_r2scan": {"lattice_angstrom": [[9.228, 5.328, 0.0], [-9.228, 5.328, 0.0], [0.0, 0.0, 48.159]], "sites_fractional": [["Si", 0.0011, 0.5032, 0.5682], ["Si", 0.1686, 0.8342, 0.5695], ["Si", 0.0031, 0.0052, 0.5685], ["Si", 0.1653, 0.3378, 0.5707], ["Si", 0.3386, 0.6683, 0.5685], ["Si", 0.3336, 0.1647, 0.5686], ["Si", 0.5007, 0.4959, 0.5705], ["Si", 0.6663, 0.8316, 0.5684], ["Si", 0.5031, 0.001, 0.5703], ["Si", 0.6686, 0.3346, 0.5679], ["Si", 0.8365, 0.6713, 0.5697], ["Si", 0.8337, 0.1663, 0.5687], ["C", 0.1698, 0.6683, 0.5564], ["C", 0.3349, 0.9992, 0.5564], ["C", 0.1692, 0.1713, 0.5564], ["C", 0.3353, 0.5003, 0.5566], ["C", 0.5022, 0.8351, 0.5558], ["C", 0.5004, 0.3314, 0.556], ["C", 0.6671, 0.665, 0.5565], ["C", 0.8338, 0.9999, 0.556], ["C", 0.6681, 0.1672, 0.556], ["C", 0.8349, 0.5036, 0.556], ["C", 0.0034, 0.8369, 0.5563], ["C", 0.9993, 0.3348, 0.5561], ["Si", 0.1673, 0.667, 0.5169], ["Si", 0.3336, 0.9996, 0.517], ["Si", 0.1673, 0.1679, 0.5171], ["Si", 0.3337, 0.4997, 0.5172], ["Si", 0.5003, 0.8337, 0.5168], ["Si", 0.4997, 0.333, 0.5168], ["Si", 0.6664, 0.6658, 0.5171], ["Si", 0.8333, 0.9999, 0.5168], ["Si", 0.6666, 0.1663, 0.5168], ["Si", 0.8335, 0.5008, 0.5168], ["Si", 0.0007, 0.834, 0.517], ["Si", 0.9999, 0.3335, 0.5169], ["C", 0.1667, 0.5, 0.5038], ["C", 0.3333, 0.8333, 0.5038], ["C", 0.1667, 1.0, 0.5038], ["C", 0.3333, 0.3333, 0.5038], ["C", 0.5, 0.6667, 0.5038], ["C", 0.5, 0.1667, 0.5038], ["C", 0.6667, 0.5, 0.5038], ["C", 0.8333, 0.8333, 0.5038], ["C", 0.6667, 1.0, 0.5038], ["C", 0.8333, 0.3333, 0.5038], ["C", 0.0, 0.6667, 0.5038], ["C", 0.0, 0.1667, 0.5038], ["Si", 0.1667, 0.5, 0.4645], ["Si", 0.3333, 0.8333, 0.4645], ["Si", 0.1667, 1.0, 0.4645], ["Si", 0.3333, 0.3333, 0.4645], ["Si", 0.5, 0.6667, 0.4645], ["Si", 0.5, 0.1667, 0.4645], ["Si", 0.6667, 0.5, 0.4645], ["Si", 0.8333, 0.8333, 0.4645], ["Si", 0.6667, 1.0, 0.4645], ["Si", 0.8333, 0.3333, 0.4645], ["Si", 0.0, 0.6667, 0.4645], ["Si", 0.0, 0.1667, 0.4645], ["C", 0.1667, 0.6667, 0.4514], ["C", 0.3333, 0.0, 0.4514], ["C", 0.1667, 0.1667, 0.4514], ["C", 0.3333, 0.5, 0.4514], ["C", 0.5, 0.8333, 0.4514], ["C", 0.5, 0.3333, 0.4514], ["C", 0.6667, 0.6667, 0.4514], ["C", 0.8333, 0.0, 0.4514], ["C", 0.6667, 0.1667, 0.4514], ["C", 0.8333, 0.5, 0.4514], ["C", 0.0, 0.8333, 0.4514], ["C", 0.0, 0.3333, 0.4514], ["Si", 0.1667, 0.6667, 0.4122], ["Si", 0.3333, 0.0, 0.4122], ["Si", 0.1667, 0.1667, 0.4122], ["Si", 0.3333, 0.5, 0.4122], ["Si", 0.5, 0.8333, 0.4122], ["Si", 0.5, 0.3333, 0.4122], ["Si", 0.6667, 0.6667, 0.4122], ["Si", 0.8333, 0.0, 0.4122], ["Si", 0.6667, 0.1667, 0.4122], ["Si", 0.8333, 0.5, 0.4122], ["Si", 0.0, 0.8333, 0.4122], ["Si", 0.0, 0.3333, 0.4122], ["C", 1.0, 0.5, 0.3992], ["C", 0.1667, 0.8333, 0.3992], ["C", 0.0, 0.0, 0.3992], ["C", 0.1667, 0.3333, 0.3992], ["C", 0.3333, 0.6667, 0.3992], ["C", 0.3333, 0.1667, 0.3992], ["C", 0.5, 0.5, 0.3992], ["C", 0.6667, 0.8333, 0.3992], ["C", 0.5, 1.0, 0.3992], ["C", 0.6667, 0.3333, 0.3992], ["C", 0.8333, 0.6667, 0.3992], ["C", 0.8333, 0.1667, 0.3992], ["Si", 1.0, 0.5, 0.3599], ["Si", 0.1667, 0.8333, 0.3599], ["Si", 0.0, 0.0, 0.3599], ["Si", 0.1667, 0.3333, 0.3599], ["Si", 0.3333, 0.6667, 0.3599], ["Si", 0.3333, 0.1667, 0.3599], ["Si", 0.5, 0.5, 0.3599], ["Si", 0.6667, 0.8333, 0.3599], ["Si", 0.5, 1.0, 0.3599], ["Si", 0.6667, 0.3333, 0.3599], ["Si", 0.8333, 0.6667, 0.3599], ["Si", 0.8333, 0.1667, 0.3599], ["C", 0.1667, 0.6667, 0.3468], ["C", 0.3333, 0.0, 0.3468], ["C", 0.1667, 0.1667, 0.3468], ["C", 0.3333, 0.5, 0.3468], ["C", 0.5, 0.8333, 0.3468], ["C", 0.5, 0.3333, 0.3468], ["C", 0.6667, 0.6667, 0.3468], ["C", 0.8333, 0.0, 0.3468], ["C", 0.6667, 0.1667, 0.3468], ["C", 0.8333, 0.5, 0.3468], ["C", 0.0, 0.8333, 0.3468], ["C", 0.0, 0.3333, 0.3468], ["H", 0.1667, 0.6667, 0.3246], ["H", 0.3333, 0.0, 0.3246], ["H", 0.1667, 0.1667, 0.3246], ["H", 0.3333, 0.5, 0.3246], ["H", 0.5, 0.8333, 0.3246], ["H", 0.5, 0.3333, 0.3246], ["H", 0.6667, 0.6667, 0.3246], ["H", 0.8333, 0.0, 0.3246], ["H", 0.6667, 0.1667, 0.3246], ["H", 0.8333, 0.5, 0.3246], ["H", 0.0, 0.8333, 0.3246], ["H", 0.0, 0.3333, 0.3246], ["Si", 0.9985, 0.5002, 0.0007], ["Si", 0.1659, 0.8327, 0.001], ["Si", 0.9963, 0.9992, 0.9974], ["Si", 0.1629, 0.3312, 0.9996], ["Si", 0.3285, 0.6631, 0.0002], ["Si", 0.3341, 0.1655, 0.9988], ["Si", 0.4937, 0.4989, 0.9997], ["Si", 0.6654, 0.832, 0.0044], ["Si", 0.4958, 0.9988, 0.9981], ["Si", 0.6657, 0.3338, 0.9997], ["Si", 0.8318, 0.6623, 0.9997], ["Si", 0.8298, 0.1676, 0.9993], ["C", 0.1654, 0.6659, 0.0135], ["C", 0.3329, 0.9995, 0.013], ["C", 0.1648, 0.1638, 0.012], ["C", 0.3295, 0.4987, 0.0134], ["C", 0.4963, 0.8327, 0.0127], ["C", 0.4987, 0.3339, 0.0125], ["C", 0.6658, 0.6635, 0.0132], ["C", 0.8324, 0.0013, 0.0125], ["C", 0.6626, 0.1647, 0.0121], ["C", 0.8315, 0.4987, 0.0134], ["C", 0.9965, 0.8325, 0.0122], ["C", 0.9966, 0.332, 0.0131], ["Si", 0.1664, 0.6659, 0.0524], ["Si", 0.3338, 0.0006, 0.052], ["Si", 0.1664, 0.1656, 0.0515], ["Si", 0.3321, 0.4991, 0.0522], ["Si", 0.4996, 0.8335, 0.0526], ["Si", 0.4992, 0.3332, 0.0518], ["Si", 0.6669, 0.6661, 0.0528], ["Si", 0.8339, 0.0007, 0.0524], ["Si", 0.6656, 0.1665, 0.0517], ["Si", 0.8331, 0.4997, 0.0523], ["Si", 0.9995, 0.8335, 0.0518], ["Si", 0.9992, 0.3331, 0.0521], ["C", 0.1667, 0.5, 0.0652], ["C", 0.3333, 0.8333, 0.0652], ["C", 0.1667, 1.0, 0.0652], ["C", 0.3333, 0.3333, 0.0652], ["C", 0.5, 0.6667, 0.0652], ["C", 0.5, 0.1667, 0.0652], ["C", 0.6667, 0.5, 0.0652], ["C", 0.8333, 0.8333, 0.0652], ["C", 0.6667, 1.0, 0.0652], ["C", 0.8333, 0.3333, 0.0652], ["C", 0.0, 0.6667, 0.0652], ["C", 0.0, 0.1667, 0.0652], ["Si", 0.1667, 0.5, 0.1046], ["Si", 0.3333, 0.8333, 0.1046], ["Si", 0.1667, 1.0, 0.1046], ["Si", 0.3333, 0.3333, 0.1046], ["Si", 0.5, 0.6667, 0.1046], ["Si", 0.5, 0.1667, 0.1046], ["Si", 0.6667, 0.5, 0.1046], ["Si", 0.8333, 0.8333, 0.1046], ["Si", 0.6667, 1.0, 0.1046], ["Si", 0.8333, 0.3333, 0.1046], ["Si", 0.0, 0.6667, 0.1046], ["Si", 0.0, 0.1667, 0.1046], ["C", 0.1667, 0.6667, 0.1177], ["C", 0.3333, 0.0, 0.1177], ["C", 0.1667, 0.1667, 0.1177], ["C", 0.3333, 0.5, 0.1177], ["C", 0.5, 0.8333, 0.1177], ["C", 0.5, 0.3333, 0.1177], ["C", 0.6667, 0.6667, 0.1177], ["C", 0.8333, 0.0, 0.1177], ["C", 0.6667, 0.1667, 0.1177], ["C", 0.8333, 0.5, 0.1177], ["C", 0.0, 0.8333, 0.1177], ["C", 0.0, 0.3333, 0.1177], ["Si", 0.1667, 0.6667, 0.1569], ["Si", 0.3333, 0.0, 0.1569], ["Si", 0.1667, 0.1667, 0.1569], ["Si", 0.3333, 0.5, 0.1569], ["Si", 0.5, 0.8333, 0.1569], ["Si", 0.5, 0.3333, 0.1569], ["Si", 0.6667, 0.6667, 0.1569], ["Si", 0.8333, 0.0, 0.1569], ["Si", 0.6667, 0.1667, 0.1569], ["Si", 0.8333, 0.5, 0.1569], ["Si", 0.0, 0.8333, 0.1569], ["Si", 0.0, 0.3333, 0.1569], ["C", 1.0, 0.5, 0.1698], ["C", 0.1667, 0.8333, 0.1698], ["C", 0.0, 0.0, 0.1698], ["C", 0.1667, 0.3333, 0.1698], ["C", 0.3333, 0.6667, 0.1698], ["C", 0.3333, 0.1667, 0.1698], ["C", 0.5, 0.5, 0.1698], ["C", 0.6667, 0.8333, 0.1698], ["C", 0.5, 1.0, 0.1698], ["C", 0.6667, 0.3333, 0.1698], ["C", 0.8333, 0.6667, 0.1698], ["C", 0.8333, 0.1667, 0.1698], ["Si", 1.0, 0.5, 0.2091], ["Si", 0.1667, 0.8333, 0.2091], ["Si", 0.0, 0.0, 0.2091], ["Si", 0.1667, 0.3333, 0.2091], ["Si", 0.3333, 0.6667, 0.2091], ["Si", 0.3333, 0.1667, 0.2091], ["Si", 0.5, 0.5, 0.2091], ["Si", 0.6667, 0.8333, 0.2091], ["Si", 0.5, 1.0, 0.2091], ["Si", 0.6667, 0.3333, 0.2091], ["Si", 0.8333, 0.6667, 0.2091], ["Si", 0.8333, 0.1667, 0.2091], ["C", 0.1667, 0.6667, 0.2222], ["C", 0.3333, 0.0, 0.2222], ["C", 0.1667, 0.1667, 0.2222], ["C", 0.3333, 0.5, 0.2222], ["C", 0.5, 0.8333, 0.2222], ["C", 0.5, 0.3333, 0.2222], ["C", 0.6667, 0.6667, 0.2222], ["C", 0.8333, 0.0, 0.2222], ["C", 0.6667, 0.1667, 0.2222], ["C", 0.8333, 0.5, 0.2222], ["C", 0.0, 0.8333, 0.2222], ["C", 0.0, 0.3333, 0.2222], ["H", 0.1667, 0.6667, 0.2444], ["H", 0.3333, 0.0, 0.2444], ["H", 0.1667, 0.1667, 0.2444], ["H", 0.3333, 0.5, 0.2444], ["H", 0.5, 0.8333, 0.2444], ["H", 0.5, 0.3333, 0.2444], ["H", 0.6667, 0.6667, 0.2444], ["H", 0.8333, 0.0, 0.2444], ["H", 0.6667, 0.1667, 0.2444], ["H", 0.8333, 0.5, 0.2444], ["H", 0.0, 0.8333, 0.2444], ["H", 0.0, 0.3333, 0.2444], ["N", 0.3612, 0.992, 0.9037], ["O", 0.7156, 0.3983, 0.8434], ["Zn", 0.1949, 0.8226, 0.8451], ["Zn", 0.1791, 0.3349, 0.7248], ["Zn", 0.1684, 0.1626, 0.9479], ["Y", 0.6782, 0.9234, 0.6937], ["Zn", 0.2737, 0.4233, 0.7877], ["O", 0.163, 0.8273, 0.9675], ["N", 0.0931, 0.4154, 0.8004], ["Zn", 0.6194, 0.4475, 0.6308], ["Zn", 0.1771, 0.5152, 0.6231], ["Y", 0.7498, 0.4521, 0.8013], ["N", 0.4398, 0.1229, 0.7575], ["Y", 0.6255, 0.7031, 0.7837], ["N", 0.4963, 0.4813, 0.6062], ["Zn", 0.6592, 0.9793, 0.6284], ["O", 0.1309, 0.9553, 0.7915], ["Zn", 0.5053, 0.1549, 0.625], ["Y", 0.9374, 0.8771, 0.8188], ["N", 0.8145, 0.9647, 0.6537], ["N", 0.3003, 0.029, 0.6931], ["O", 0.6159, 0.8016, 0.9227], ["N", 0.4929, 0.5219, 0.9642], ["N", 0.5087, 0.9999, 0.6061], ["N", 0.1533, 0.3407, 0.6063], ["Zn", 0.7605, 0.9896, 0.8558], ["O", 0.6761, 0.4221, 0.9136], ["O", 0.7817, 0.5669, 0.6551], ["O", 0.2401, 0.7809, 0.7483], ["O", 0.0674, 0.8965, 0.7318], ["Zn", 0.5092, 0.5119, 0.6896], ["O", 0.0874, 0.912, 0.8536], ["Y", 0.0402, 0.0389, 0.7579], ["N", 0.9923, 0.4086, 0.9105], ["Y", 0.3085, 0.4669, 0.9336], ["Y", 0.9886, 0.1875, 0.6384], ["N", 0.553, 0.8694, 0.8574], ["O", 0.5185, 0.9301, 0.662], ["Zn", 0.4769, 0.8307, 0.818], ["Zn", 0.5149, 0.6505, 0.6238], ["N", 0.5209, 0.5346, 0.876], ["N", 0.5397, 0.657, 0.664], ["Zn", 0.5541, 0.7243, 0.9576], ["Zn", 0.5031, 0.9771, 0.8824], ["O", 0.8484, 0.6848, 0.6037], ["Y", 0.0536, 0.9783, 0.6897], ["N", 0.9802, 0.9957, 0.961], ["O", 0.8326, 0.1646, 0.6032], ["O", 0.8281, 0.1663, 0.9652], ["Zn", 0.3583, 0.2196, 0.6759], ["Zn", 0.5085, 0.7154, 0.8864], ["Y", 0.9003, 0.5371, 0.93], ["Zn", 0.1627, 0.0089, 0.625], ["N", 0.0594, 0.4208, 0.7298], ["O", 0.006, 0.0163, 0.6027], ["O", 0.2461, 0.2792, 0.7614], ["Zn", 0.6287, 0.1518, 0.747], ["N", 0.5746, 0.8913, 0.78], ["O", 0.9514, 0.6055, 0.7029], ["Zn", 0.9884, 0.2406, 0.8163], ["Zn", 0.4989, 0.0767, 0.6837], ["Zn", 0.9881, 0.4245, 0.7676], ["O", 0.6443, 0.4737, 0.7127], ["O", 0.3401, 0.6708, 0.9659], ["Zn", 0.0008, 0.8375, 0.9495], ["O", 0.677, 0.1185, 0.91], ["O", 0.9995, 0.5035, 0.9668], ["Zn", 0.2887, 0.9786, 0.7314], ["Zn", 0.3708, 0.3546, 0.8853], ["O", 0.1563, 0.6357, 0.8536], ["Y", 0.1611, 0.6394, 0.7116], ["O", 0.8495, 0.8378, 0.7708], ["Zn", 0.7331, 0.0693, 0.7925], ["Zn", 0.2243, 0.5717, 0.8243], ["Y", 0.53, 0.1729, 0.9326], ["O", 0.316, 0.6461, 0.9079], ["O", 0.0009, 0.5109, 0.6027], ["O", 0.8285, 0.6529, 0.965], ["O", 0.6702, 0.3411, 0.9657], ["O", 0.4876, 0.9899, 0.9638], ["O", 0.1695, 0.8322, 0.6043], ["Zn", 0.3453, 0.8377, 0.624], ["Zn", 0.3472, 0.0214, 0.7897], ["O", 0.3439, 0.1659, 0.9649], ["Zn", 0.8476, 0.8544, 0.6231], ["O", 0.8065, 0.8092, 0.7046], ["O", 0.9148, 0.3508, 0.6552], ["O", 0.3007, 0.852, 0.8113], ["O", 0.347, 0.6729, 0.6031], ["Y", 0.9982, 0.6616, 0.6366], ["N", 0.4087, 0.5958, 0.8094], ["N", 0.1587, 0.3292, 0.9645], ["Zn", 0.752, 0.7258, 0.6677], ["O", 0.1842, 0.1767, 0.6531], ["O", 0.8851, 0.0606, 0.8885], ["O", 0.0506, 0.7654, 0.9165], ["O", 0.3307, 0.157, 0.6033], ["O", 0.6645, 0.8263, 0.6027], ["Y", 0.7951, 0.0078, 0.9307], ["O", 0.0285, 0.8626, 0.6509], ["O", 0.7292, 0.6732, 0.8205], ["O", 0.7683, 0.263, 0.7787], ["N", 0.6933, 0.1492, 0.709], ["O", 0.9422, 0.5946, 0.775], ["O", 0.2128, 0.6642, 0.653], ["O", 0.6732, 0.3355, 0.6022], ["Y", 0.8461, 0.6717, 0.7348], ["Zn", 0.8303, 0.3321, 0.62], ["Zn", 0.1348, 0.545, 0.8868], ["Y", 0.1571, 0.9915, 0.8946], ["Y", 0.4631, 0.3331, 0.7433], ["Zn", 0.9981, 0.3358, 0.948], ["O", 0.4346, 0.7609, 0.7123], ["Y", 0.296, 0.8094, 0.9349], ["Zn", 0.8671, 0.2351, 0.8922], ["Zn", 0.6262, 0.4868, 0.9468], ["Zn", 0.3133, 0.3228, 0.6209], ["Zn", 0.8973, 0.2416, 0.7171], ["Zn", 0.6571, 0.4597, 0.8735], ["O", 0.3437, 0.3502, 0.7056], ["N", 0.546, 0.2684, 0.6582], ["O", 0.6257, 0.5044, 0.7695], ["Y", 0.7621, 0.3937, 0.6851], ["Zn", 0.4433, 0.8321, 0.7502], ["N", 0.865, 0.0468, 0.8198], ["Zn", 0.5241, 0.5809, 0.8382], ["Zn", 0.4017, 0.7207, 0.6711], ["O", 0.0024, 0.1247, 0.7172], ["N", 0.2448, 0.2307, 0.9101], ["Zn", 0.1227, 0.7691, 0.7802]]}, "definitions": "The barrier for holes is the channel's valence edge less the insulator's, and that for electrons is the insulator's conduction edge less the channel's. By our own rule, the glass's valence edge passes over one filled level for every 20 anions, which in oxides usually puts it 0.2 to 0.7 eV under the highest, and with nitrogen can put it further. Its conduction edge passes over up to as many empty levels that are spread over fewer than ten atoms.", "notes_on_the_results": {"known_limit": "Against 12 measured cases on GaN and SiC, ten of this method's conduction edges were within about 0.8 eV, as often high as low. MgO's was about 3 eV too low, and that of an oxide of Al and Ti 1.5 eV too high. So a change in the barrier for electrons between insulators was no better than predicting none. "}, "run_times": ["r²SCAN and HSE06 on the channel's crystal (8 atoms): 8 s on 16 vCPUs (Intel Xeon).", "melt, quench and vibrations of the glass with PET-MAD, 6 runs (126 atoms): 3,114 to 3,399 s each on 4 vCPUs (AMD EPYC).", "r²SCAN relaxation of the glass in the DFT code, 6 runs (126 atoms): 199 to 712 s each on 16 vCPUs (AMD EPYC, Intel Xeon).", "levels of the glass in the DFT code, once with HSE06 and twice with dielectric-dependent PBE0, 6 runs (126 atoms): 423 to 978 s each on 16 vCPUs (AMD EPYC, Intel Xeon).", "melt and quench of the insulator on the channel with PET-MAD, 10 runs (298 atoms): 937 to 2,145 s each on 16 vCPUs (AMD EPYC).", "r²SCAN relaxation of the stack in the DFT code, 10 runs (394 atoms): 238 to 745 s each on 16 vCPUs (AMD EPYC, Intel Xeon)."]}